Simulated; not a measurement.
{"formula": "Sr2Re6S11", "space_group": "R-3c", "property": "orbital make-up of the electronic states", "method": {"name": "r²SCAN, with Löwdin's projections of the states", "program": "our DFT code", "known_error": "In our tests on 61 crystals, our DFT code and VASP agreed within 0.05 eV on a centre and 1 point on a share nine times in ten, but another choice of orbitals often changes a share by 10 to 60% of itself, and typically moves a centre by 0.1 eV, or by 0.3 for an early metal's d and 0.7 for a metal's p."}, "notes": ["Our DFT code projects the states on free atoms' orbitals, made orthogonal by Löwdin's method, and our own script averages over energy, so counts and shares are approximate.", "A shell's centre is the mean energy of the middle 80% of its filled states, over all its element's atoms, and its marks are the means around their 10% and 90% points. Its count includes its share of the bonds, so a formally empty shell has one too.", "Energies are from the valence-band top, and states are counted down to −12 eV, or −17 for S 3p. A shell may have gaps between its marks, so its centre is a mean and needn't be a level. Weight in a distant band can pull a mark far out, and the centre too.", "The shares of the highest filled and the lowest empty state are means over any states that are degenerate with them. Those within 0.3 eV can differ, since a flatter band nearby can outweigh that state.", "The rest of the states lies in shells that aren't named, such as most elements' outer s, or in no orbital, as between the atoms. Most metals' empty p shells aren't projected on, so their neighbours' counts and shares take in part of that weight.", "The empty d shell of Sr is projected on for the shares, and not for the counts.", "The d shell of Sr is wide enough to take in part of the neighbours' states, so its weight in the filled states can be too high.", "These states are calculated without spin–orbit coupling, which would split Re 5d.", "The remaining notes are on the crystal's structure and ground state.", "The gap in r²SCAN is typically 20 to 30% too narrow, by our tests.", "With spin–orbit coupling a gap in r²SCAN is usually too narrow, so it needn't be nearer the real one than the gap without."], "caution": "The crystal's structure or ground state is in some doubt; see the notes after the results.", "structure": {"cell": {"a": 9.14, "c": 31.611}, "sites": [["Sr", "12c", 0, 0, 0.1896], ["Re", "36f", 0.0269, 0.176, 0.4659], ["S", "12c", 0, 0, 0.0925], ["S", "18e", 0.7435, 0, 0.25], ["S", "36f", 0.0062, 0.3896, 0.1969]], "relaxed_in": "r²SCAN", "starting_structure": "a calculated one from the Materials Project"}, "values": {"filled_shells": {"Re 5d": {"electrons_per_atom": 5.5, "centre_eV": -3.64, "lower_mark_eV": -6.5, "upper_mark_eV": -1.1}, "S 3p": {"electrons_per_atom": 4.6, "centre_eV": -3.57, "lower_mark_eV": -6.4, "upper_mark_eV": -1.0}}, "shares_within_0.3_eV_of_the_valence_band_top_percent": {"S 3p": 74, "Re 5d": 22, "Sr 4d": 2, "the rest": 2}, "shares_within_0.3_eV_of_the_conduction_band_bottom_percent": {"Re 5d": 75, "S 3p": 13, "Sr 4d": 4, "the rest": 8}, "shares_of_the_highest_filled_state_percent": {"S 3p": 77, "Re 5d": 19, "Sr 4d": 3, "the rest": 2}, "shares_of_the_lowest_empty_state_percent": {"Re 5d": 73, "S 3p": 14, "Sr 4d": 7, "the rest": 7}}, "ground_state": {"method": "r²SCAN", "program": "our DFT code", "energy_above_hull_meV_per_atom": 0, "magnetic_order": "none"}, "notes_on_the_results": {"notes": ["The remaining notes are on the crystal's structure and ground state.", "The ground state's band edges weren't searched for again with spin–orbit coupling, so its gap with that may be too wide."]}, "run_times": {"this_property": ["Our DFT code, r²SCAN single point with density of states, 2 runs (38 atoms, 4×4×4 k-mesh, 8×8×8 k-mesh for the density of states): 1.8 to 2.0 min each on 16 vCPUs (AMD EPYC).", "Of these, the runs added for the analysis of the shells (methods run: r²SCAN) used 32 vCPU-minutes.", "Of these, the runs added for the analysis of the band edges (methods run: r²SCAN) used 28 vCPU-minutes.", "A calculation may also rest on runs that weren't added for it."]}}